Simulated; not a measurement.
{"formula": "IrSn4", "space_group": "I4_1/acd", "property": "Mössbauer parameters", "of": {"nucleus": "193Ir"}, "method": {"name": "r²SCAN", "program": "dft", "known_error": "These runs use's own PAW data, which differ from the ground state's."}, "notes": ["Spin–orbit coupling is left out, which can move the gradients at and beside Ir and Sn. In our tests it moved some heavy elements' by next to nothing, and Bi's in Bi₂Se₃ by over half.", "The remaining notes are on the crystal's structure and ground state.", "A real form can lie above another if it is made at high pressure or temperature. DFT can also misrank two forms, as r²SCAN puts rutile above anatase, and hcp Co above bcc.", "r²SCAN puts grey tin, the reference for Sn, about 0.1 eV per atom too far below white tin, the metal (against the real difference in Mehl et al., arXiv:2010.07168). So a metal's formation energy can be about 0.1 eV too high for each Sn atom, as our fit to measured intermetallics also finds, with a wide scatter. That changes its energy above the hull only where elemental Sn is a competing phase."], "caution": "The crystal's structure or ground state is in some doubt; see the notes after the results.", "values": {"sites": {"Ir": {"isomer_shift_mm_per_s": -0.37, "quadrupole_splitting_mm_per_s": 1.21, "Vzz_1e21_V_per_m2": 7.48, "asymmetry": 0.56, "Vzz_axis": "along c"}}}, "structure": {"origin_choice": 2, "cell": {"a": 6.331, "c": 23.149}, "sites": [["Ir", "8b", 0, 0.25, 0.125], ["Sn", "32g", 0.1767, 0.0743, 0.4386]], "relaxed_in": "r²SCAN", "starting_structure": "a measured one from the Crystallography Open Database"}, "ground_state": {"method": "r²SCAN", "program": "dft", "energy_above_hull_meV_per_atom": 29, "magnetic_order": "none"}, "notes_on_the_results": {"notes": ["The parameters are for atoms at rest. Velocities are for the γ ray of 73 keV. The splitting has the sign of eQVzz, for the ground level's tabulated quadrupole moment Q of +751 mb (Stone, IAEA, INDC(NDS)-0833, 2021).", "By Löwdin's projections in the DFT code, Ir's d orbitals hold 8.19 electrons, and dxy + dx²−y² − (dxz + dyz)/2 − dz² is −0.05, with z along the axis of Vzz. These counts move charge from anions to cations, so they compare only between sites with like neighbours, and to about 0.03 electron. A positive imbalance makes Vzz more positive, but uneven p orbitals, which aren't counted, often outweigh it.", "The isomer shift is against Ir metal, from the density at the nucleus by a straight line that is fitted to the measured shifts of 7 sites. So few sites make the known error itself unsure, and five of them are complex ions, which we calculated in salts of our own choice.", "The remaining notes are on the crystal's structure and ground state.", "Another structure of this formula, one built by analogy with a form of RhSn₄, in space group P3_121, lies 16 meV per atom below the crystal."]}, "run_times": {"this_property": ["r²SCAN single point with electric field gradients (20 atoms, 392 k-points): 3.3 min on 4 vCPUs (Intel Xeon).", "r²SCAN single point with electric field gradients on a coarser k-mesh as a check (20 atoms, 243 k-points): 53 s on 4 vCPUs (Intel Xeon).", "r²SCAN single point (20 atoms, 243 k-points): 20 s on 16 vCPUs (AMD EPYC).", "Together these used 22 vCPU-minutes."]}}